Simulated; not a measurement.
{"formula": "MgNiPt4Ga2", "space_group": "P4/mmm", "property": "magnetic ground state among collinear orders", "method": {"name": "r²SCAN", "program": "dft", "known_error": "On metals of V to Ni other than oxides and halides in our tests, it told rightly whether a magnet has a net moment or is an antiferromagnet in 82 of 96, made strong magnets' net moments 14% too large on average, and gave moments to 13 of 22 that have no magnetic order. Its competing phases and elements may have used any of our builds. Put on one zero, their energies agreed within 0.13 meV per atom in nine of ten, but about one magnetic run in fifty ended in another state."}, "notes": ["The moments are spins alone, and a site's is that within a sphere whose radius is about 0.4 of its atom's shortest bond.", "The values with spin–orbit coupling rest on a further run, with no atom moved and the spins started along c. All the others leave it out.", "Plain r²SCAN's moments in the antiferromagnetic metals that we tested were about right where the measured ones are large, but 1 to 2 μB too high where those are about 2 μB or less. Plain r²SCAN also gives moments, small or large, to many metals that have no magnetic order."], "caution": "Some of these results are doubtful; see the notes after them.", "values": {"magnetic_order": "antiferromagnetic", "kind_of_order_is_decided_in_this_method": false, "net_moment_μB_per_formula_unit": 0.0, "site_moments_μB": {"Ni": [0.28, -0.28]}, "with_spin_orbit": {"sizes_of_spin_moments_μB": {"Ni": 0.29}}, "without_it_on_the_same_k_points": {"sizes_of_spin_moments_μB": {"Ni": 0.31}}}, "structure": {"cell": {"a": 4.015, "c": 7.065}, "sites": [["Mg", "1a", 0, 0, 0], ["Ni", "1d", 0.5, 0.5, 0.5], ["Pt", "4i", 0, 0.5, 0.2562], ["Ga", "1b", 0, 0, 0.5], ["Ga", "1c", 0.5, 0.5, 0]], "relaxed_in": "r²SCAN", "starting_structure": "a calculated one from the Open Quantum Materials Database"}, "ground_state": {"method": "r²SCAN", "program": "dft", "energy_above_hull_meV_per_atom": 17}, "notes_on_the_results": {"notes": ["The magnetic order is undecided, since the lowest states are too close to rank with confidence. The values are for one of them. Spins are opposed in all of the Ni–Ni pairs at 4.01 Å and in none at 5.68 Å. The spins form alternating (110) layers, 2.8 Å apart. Only some starts reach its moments, and DFT often gives such a metal moments that the real one lacks, so this one's may not be real.", "This is the lowest state found from eight collinear starts. With the full k-points, and relaxed only where that promised a gain, this state lies 0.8 meV per Ni below the state without moments. Relaxing this order promised next to no gain, so its structure is the one to which the parallel start relaxed."]}}